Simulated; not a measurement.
{"formula": "NaDySe2", "space_group": "R-3m", "property": "band gap", "method": {"name": "HSE06, without phonons or spin–orbit coupling", "program": "our DFT code", "known_error": "In our tests on six semiconductors with 4f electrons in the core, HSE06's gap was narrower than the measured one, mostly an edge of absorption, by 0.35 eV on average and by up to 0.6."}, "notes": ["Real 4f levels can lie within the gap, and absorb light below it.", "Coordinates of k are in the reciprocal axes of the conventional cell.", "The remaining notes are on the crystal's structure and ground state.", "Dy is calculated as trivalent, with its 4f electrons held in the core, so their moment and levels are left out. Its PAW file is pslibrary's, regenerated with an added f projector that was set by agreement with VASP."], "values": {"band_gap_eV": 2.62, "gap_type": "indirect", "valence_top_at": "Γ", "conduction_bottom_at": "zone-boundary point k = (0, 0.5, 1)", "least_direct_gap_eV": 3.66, "least_direct_gap_at": "zone-boundary point k = (0, 0.5, 1)"}, "structure": {"cell": {"a": 4.103, "c": 20.584}, "sites": [["Na", "3a", 0, 0, 0], ["Dy", "3b", 0, 0, 0.5], ["Se", "6c", 0, 0, 0.2442]], "relaxed_in": "r²SCAN+rVV10", "starting_structure": "a calculated one from the Materials Project"}, "ground_state": {"method": "r²SCAN+rVV10", "program": "our DFT code", "energy_above_hull_meV_per_atom": 0, "band_gap_eV": 2.17, "magnetic_order_without_4f_moments": "none"}, "run_times": {"this_property": ["Our DFT code, HSE06 single point with band energies (4 atoms, 108 k-points, bands at 2 k-points): 23 s on 16 vCPUs (AMD EPYC)."]}}